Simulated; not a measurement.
{"series": "Knocking Cl, kicked with any ligands of its own, off amorphous HfO₂ with 6.7 OH per nm², along the normal, after a modification (1 in the cell, or 0.8 per nm²)", "what_changes": "the modifier, and with it the site", "about": "These values are gathered from the members' own records, and the series may have further members that aren't given here. A pair of members is compared in the methods that have both. The methods disagree on it if two put it in opposite orders, each by more than any stated margin, and it's otherwise too close to tell if one is within that margin. Signs are counted likewise. A percentage is null where the mean size is within the margin. Agreement between methods doesn't show that they're right.", "quantities": [{"quantity": "the least kick that takes it off, in eV", "methods_and_checks": ["Molecular dynamics in r²SCAN in VASP, on few k-points, with each threshold found to within 3%. Where surfaces are compared, each has one site, chosen for its few bonds to the host, and beside a foreign atom if any is. It needn't be the easiest site. A group's atoms all get the same velocity, and the threshold for a recoil of just one of them could be quite different. A sample was searched again in other functionals. Three thresholds in r²SCAN were checked against electron-beam damage. A threshold's largest part is the energy to free an atom, which was checked by 24 elements' cohesive energies, without zero-point or spin–orbit terms. In r²SCAN those are a mean of 0.36 eV (6%) off, and the differences between elements 0.51 eV (25%), of which 94% have the right sign. The three thresholds meet the marks that were set beforehand, and those differences miss theirs, of 20%. Neither check has a surface of this sort, so it's unchecked."], "members": [{"member": "OH replaced by Cl: Cl from atom 101, with 1 bond to Hf", "note": "Its own record lists doubts.", "r²SCAN": 6.27}, {"member": "added HCl: Cl from atom 100, with 1 bond to Hf", "note": "Its own record lists doubts.", "r²SCAN": 6.57}]}, {"quantity": "the frozen removal energy, in eV", "methods_and_checks": ["In VASP, on few k-points. The energy to take the kicked atoms far away with every atom frozen, theirs and the slab's, as single points on the r²SCAN structure. The slab and the free atoms are each neutral, and each the lowest that a few starting spins led to. The other methods start from r²SCAN's electronic states, and only rVV10 has long-range dispersion. Nothing relaxes, so it's more than a desorption energy. It can't be measured."], "members": [{"member": "OH replaced by Cl: Cl from atom 101, with 1 bond to Hf", "note": "Its own record lists doubts.", "r²SCAN": 5.75, "r²SCAN+rVV10": 5.83, "PBEsol": 5.89, "RPBE": 5.34, "HSE06": 5.68}, {"member": "added HCl: Cl from atom 100, with 1 bond to Hf", "note": "Its own record lists doubts.", "r²SCAN": 5.75, "r²SCAN+rVV10": 5.85, "PBEsol": 5.79, "RPBE": 5.27, "HSE06": 5.68}], "agreement": {"margin": 0.1, "all methods": {"on_each_member's_sign": {"agree": 2, "disagree": 0}, "on_each_pair's_order": {"agree": 0, "disagree": 0, "too_close_to_tell": 1}}, "r²SCAN+rVV10 against r²SCAN": {"on_each_member's_sign": {"agree": 2, "disagree": 0}, "on_each_pair's_order": {"agree": 0, "disagree": 0, "too_close_to_tell": 1}, "mean_difference": 0.09, "mean_absolute_difference_as_percent_of_the_mean_size": 1.6, "mean_absolute_difference_in_changes_between_members_as_percent_of_their_mean_size": null}, "PBEsol against r²SCAN": {"on_each_member's_sign": {"agree": 2, "disagree": 0}, "on_each_pair's_order": {"agree": 0, "disagree": 0, "too_close_to_tell": 1}, "mean_difference": 0.09, "mean_absolute_difference_as_percent_of_the_mean_size": 1.6, "mean_absolute_difference_in_changes_between_members_as_percent_of_their_mean_size": null}, "RPBE against r²SCAN": {"on_each_member's_sign": {"agree": 2, "disagree": 0}, "on_each_pair's_order": {"agree": 0, "disagree": 0, "too_close_to_tell": 1}, "mean_difference": -0.445, "mean_absolute_difference_as_percent_of_the_mean_size": 7.7, "mean_absolute_difference_in_changes_between_members_as_percent_of_their_mean_size": null}, "HSE06 against r²SCAN": {"on_each_member's_sign": {"agree": 2, "disagree": 0}, "on_each_pair's_order": {"agree": 0, "disagree": 0, "too_close_to_tell": 1}, "mean_difference": -0.07, "mean_absolute_difference_as_percent_of_the_mean_size": 1.2, "mean_absolute_difference_in_changes_between_members_as_percent_of_their_mean_size": null}}}]}